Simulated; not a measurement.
{"step": "Ir(cyclo[CCHCHCHCH])(CO)2* → Ir(CO)2* + cyclo[CCHCHCHCH]*", "face": "Ir(211)", "about": "Part of a network of reactions for the thermal atomic layer deposition of Ir on itself. The slab was cut from the crystal at rev-vdW-DF2's lattice (a = 3.859 Å), and is 8.5 Å thick, with its lowest 50% of atoms held. It has (111) terraces three atoms wide, between (100) steps. In rev-vdW-DF2's tests of this slab with Cl, CO and an adatom, a finer k-mesh than the energies' moved an energy of adsorption by up to 0.008 eV (0.4%), a wider cell (where the site was the same) by 0.009 eV (0.5%), and more held layers by 0.02 eV (1.2%), where the percentages are of those energies' mean size.", "method": "Plane-wave PAW DFT in our DFT code. rev-vdW-DF2 made the structures and vibrations, from starts that learned potentials proposed, and r²SCAN+rVV10, optB88-vdW and RPBE are single points on those structures. optB88-vdW is close kin to rev-vdW-DF2, so their agreement shows little, and RPBE has no dispersion, so it binds large fragments too weakly. A star marks what is adsorbed. Each fragment is alone in its cell on a clean face, where a film that grows is crowded and rough. Energies are electronic, with no zero-point energy unless they say so. The slab is Ir120, with its lowest 60 atoms held, in a cell of 1.82 nm² by 27.5 Å, with a dipole correction. Its k-mesh is 2×2 shifted for structures and 2×2 shifted for energies, which are extrapolated from a Gaussian smearing of 0.2 eV. Each energy had a search for lower electronic states. rev-vdW-DF2's also tested for a magnet, and the other methods have spin only where it found one. Wavenumbers are with the slab held still, so by the reduced mass the stretch of a bond to one of its atoms is too low, by up to about half where that atom is much the lighter. Reactants and products are each at their lowest found, and apart, from runs that aren't among those timed here. Atoms count as bonded within 1.22 times the sum of their covalent radii plus 0.1 Å, and hollows of different stacking aren't told apart.", "search": "The learned potential PET-MAD began 32 scans, and refined the lowest, which it also tried at 24 other places. Another learned potential climbed from 32 copies of the lowest tops. DFT tried 5 of the lowest paths, and a lower one may exist. Moves between sites and conformers are taken to be faster than the step. One calculator jumped between all these structures, which is the likely cause of any warning on its trajectory's energy.", "known_errors": ["Against 15 barriers of small molecules on Ru, Rh, Ir and NiAl, derived from measurements (three are those of functionals that match molecular beams, one of them RPBE), the mean absolute error was 0.41 eV (46% of the mean size) in rev-vdW-DF2, 0.50 (55%) in r²SCAN+rVV10, 0.35 (39%) in optB88-vdW and 0.16 (18%) in RPBE. On average rev-vdW-DF2 put the 7 from the gas 0.56 eV (77%) too low, the 5 splittings on the surface 0.29 eV (31%) too low and the 3 recombinations 0.28 eV (22%) too high. In rev-vdW-DF2, 29 differences between them of over 0.2 eV (0.87 on average) were 58% off, and 86% had the right sign. So rev-vdW-DF2 missed our pass mark (0.2 eV and 25%, with differences under 50% off and 85% right in sign). RPBE met it. Trends between faces are barely tested. No measured case had a halogen, a precursor or a large ligand, or was on Mo or a silicide.", "In all 26 whole reactions that were checked against tabulated enthalpies (of metal halides, carbonyls and RuO₄), all four methods put the way from the gaseous precursor to the film too far uphill, by a mean 1.6 to 1.9 eV a molecule (47% to 57% of the mean size). Their spread doesn't show this error, and how it's shared among the steps is unknown.", "A random 162 steps were searched again on PET-MAD alone, about three times as hard and from another seed. In rev-vdW-DF2 its top was over 0.1 eV lower (about 14% of a typical barrier) in 24, and that much higher in 11. Only 10 of the lower ones were converged saddles that lead to the products, and those were at most 0.5 eV lower.", "As a test of the program alone, VASP made r²SCAN+rVV10 single points on the same structures for 1099 steps of smaller fragments without spin. Its barriers differed from our DFT code's by a mean 0.004 eV (0.6% of their mean size), and by at most 0.03."], "outcome": "On the lowest proposed path DFT found no saddle, and its products relaxed straight back to the reactants. The path may rise further, so the barrier is a lower bound for it. The top is no stationary point: DFT relaxed it with its reacting coordinates held where PET-MAD's path was highest, and with springs on any other bond within the adsorbate that was about to part.", "top_above_the_reactants_eV": {"rev-vdW-DF2": 0.49, "r²SCAN+rVV10": 0.48, "optB88-vdW": 0.49, "RPBE": 0.39, "range": "0.10 eV, 22% of their mean size (0.01 eV without RPBE)"}, "reaction_energy_eV": {"rev-vdW-DF2": 0.06, "r²SCAN+rVV10": -0.06, "optB88-vdW": 0.12, "RPBE": 0.27, "range": "0.33 eV, 259% of their mean size (0.18 eV without RPBE)", "signs": "differ"}, "rates": {"about": "By transition-state theory, at kT/h over the highest in free energy of the top and the two sides, with no tunnelling, diffusion or count of equivalent paths. Where two fragments meet, a constant is per site, and is to be multiplied by both coverages. The adsorbate's atoms vibrate harmonically on a rigid slab, with imaginary modes and those under 50 cm⁻¹ raised to that, which understates the entropy of what is loosely bound.", "°C": [200, 300, 400], "forward": {"rev-vdW-DF2_zero_point_change_to_the_top_eV": -0.02, "rev-vdW-DF2_prefactor_over_the_top_at_300_°C_per_s": "2.7e+12", "log10_rate_constant_per_s": {"rev-vdW-DF2": [7.4, 8.3, 8.9], "r²SCAN+rVV10": [7.5, 8.3, 9.0], "optB88-vdW": [7.4, 8.3, 9.0], "RPBE": [8.4, 9.1, 9.6], "range": [1.0, 0.8, 0.7], "range_without_RPBE": [0.1, 0.0, 0.1]}}, "backward": {"rev-vdW-DF2_zero_point_change_to_the_top_eV": 0.01, "rev-vdW-DF2_prefactor_over_the_top_at_300_°C_per_s": "1.8e+12", "log10_rate_constant_per_s": {"rev-vdW-DF2": [7.6, 8.4, 9.0], "r²SCAN+rVV10": [6.3, 7.4, 8.1], "optB88-vdW": [8.3, 9.0, 9.5], "RPBE": [10.8, 11.1, 11.3], "range": [4.5, 3.7, 3.2], "range_without_RPBE": [2.0, 1.6, 1.4]}}}, "in_rev-vdW-DF2": {"apart": {"Ir(cyclo[CCHCHCHCH])(CO)2*": "Ir to 5 Ir; C to 1 Ir (×6)", "Ir(CO)2*": "Ir to 5 Ir; C to 1 Ir", "cyclo[CCHCHCHCH]*": "C to 1 Ir (×5)"}, "along_the_path": {"before": {"eV_against_the_top_on_the_structures_mesh": -0.5, "parting_Ir1–C2_Å": 2.16, "bonded": "Ir to 5 Ir; C to 1 Ir (×6)"}, "top": {"eV_against_the_top_on_the_structures_mesh": 0.0, "parting_Ir1–C2_Å": 3.06, "bonded": "Ir to 5 Ir; C to 1 Ir (×6)"}}, "at_the_top": {"bonds_to_the_slab_Å": {"Ir1–Ir(s)": [2.67, 2.71, 2.71, 2.72, 2.72], "C2–Ir(s)": [2.03], "C3–Ir(s)": [2.1], "C5–Ir(s)": [2.28], "C7–Ir(s)": [2.27], "C9–Ir(s)": [2.1], "C13–Ir(s)": [2.02]}, "own_bonds_Å": {"C2–C3": 1.48, "C3–C5": 1.45, "C5–C7": 1.47, "C2–C9": 1.48, "C7–C9": 1.45, "Ir1–C11": 1.86, "C11–O12": 1.16, "Ir1–C13": 2.04, "C13–O14": 1.18}, "bader_charge_e": -0.32, "bader_charges_e": {"Ir1": 0.29, "C2": -0.16, "C3": -0.11, "C5": -0.07, "C7": -0.07, "C9": -0.11, "C11": 0.93, "O12": -1.1, "C13": 0.8, "O14": -1.07}, "work_function_eV": {"clean": 5.53, "with_it": 5.31}, "d_band_centre_of_the_bonded_atoms_when_clean_eV": -2.05, "largest_move_of_a_slab_atom_Å": 0.26, "wavenumbers_cm-1": "42 58 61 85 102 113 116 141 190 210 270 330 393 402 403 422 452 495 508 598 619 745 751 765 781 809 855 916 980 988 1035 1089 1205 1234 1288 1329 1795 1973 3103 3104 3114 3124", "structure_Å": "Ir1 0.00 0.00 0.94; C2 2.94 0.66 1.43; C3 3.89 -0.36 1.92; H4 3.59 -1.34 2.32; C5 5.12 0.35 2.18; H6 6.01 -0.07 2.65; C7 4.83 1.79 2.18; H8 5.48 2.53 2.64; C9 3.41 1.97 1.93; H10 2.77 2.76 2.31; C11 0.42 -1.02 2.43; O12 0.70 -1.67 3.35; C13 -1.36 1.22 1.84; O14 -1.48 1.77 2.88; Ir(s) 0.49 -1.30 -1.40; Ir(s) -0.07 1.42 -1.37; Ir(s) 2.27 0.49 -0.48; Ir(s) -1.78 -1.76 0.02; Ir(s) -2.37 1.00 0.10; Ir(s) 4.83 -0.41 0.05; Ir(s) 4.26 2.33 0.05"}}, "notes": ["Whatever has over nine atoms other than H is in a wider cell than the rest. Each energy is taken against its own cell's clean slab.", "Another path has a saddle in rev-vdW-DF2, at +1.09 eV from this top."], "doubts": ["Some of these results are doubtful; see the notes after them."], "notes_on_the_results": {"doubts": ["Ir(cyclo[CCHCHCHCH])(CO)2* has a ring that lies on the slab, and holds its Ir by only one carbon, so it's well on the way to splitting."]}, "run_times": ["a search for a fragment's poses with the learned potential PET-MAD (134 atoms): 1,737 s on 16 vCPUs (AMD EPYC).", "a search for a step's saddles with the learned potential PET-MAD (134 atoms): 2,387 s on 16 vCPUs (AMD EPYC).", "rev-vdW-DF2 search for a saddle and its ends in our DFT code, with the learned potential PET-MAD choosing the steps, 2 runs (134 atoms): 1,605 to 4,330 s each on 16 vCPUs (AMD EPYC).", "rev-vdW-DF2 relaxation of a slab in our DFT code (120 atoms): 117 s on 16 vCPUs (AMD EPYC).", "rev-vdW-DF2 single point on a slab in our DFT code, with a search for lower electronic states, 3 runs (120 to 134 atoms): 104 to 699 s each on 16 vCPUs (AMD EPYC).", "r²SCAN+rVV10 single point on a slab in our DFT code, with a search for lower electronic states, 2 runs (120 to 134 atoms): 311 to 335 s each on 16 vCPUs (AMD EPYC).", "optB88-vdW single point on a slab in our DFT code, with a search for lower electronic states, 2 runs (120 to 134 atoms): 101 to 120 s each on 16 vCPUs (AMD EPYC).", "RPBE single point on a slab in our DFT code, with a search for lower electronic states, 2 runs (120 to 134 atoms): 76 to 119 s each on 16 vCPUs (AMD EPYC, Intel Xeon).", "searches for saddles and their ends with a learned potential, and not DFT (134 atoms): 50 s on one shared H100.", "rev-vdW-DF2 force constants of an adsorbate by finite differences in our DFT code, 3 runs (134 atoms): 1,288 to 2,439 s each on 16 vCPUs (AMD EPYC)."]}